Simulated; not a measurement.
{"film": "amorphous Ga₂O₃", "defect": "one added H", "method": "Plane-wave PAW DFT in our DFT code, at the one k-point (¼, ¼, ¼) and at the film's own fixed lattice. r²SCAN found the structures, with the middle of a smooth cutoff at 330 eV in the searches and then at 540 eV. HSE06, DD-PBE0 and HISS are single points at those structures, at 510 eV. DD-PBE0 has 1/ε∞ = 0.307 of exact exchange, by the film's calculated ε∞, and HISS is a double range-separated hybrid. An even number of electrons was relaxed without spin, and then tested for a lower magnetic state in r²SCAN, but in the hybrids only at saddles with a narrow gap. \"HSE06, relaxed\" is no single point, but has each structure converged again in HSE06. At each charge DFT relaxed starting structures about the site, and for a full shell that stayed there a learned potential proposed more. The lowest form at the site was taken, which needn't be the lowest in the cell. Where hops were searched, it then settled, step by step, into any lower minimum that it reaches with its electrons kept, either over less than 0.2 eV or, if that minimum is no hop away, by a way no higher than its lowest hop. Values are for the settled form unless they say otherwise. H was searched throughout one sphere, of radius 3.5 Å about an O, so its forms lie at different places. At +1 it's a hydroxyl. At −1 it was searched as H⁻ on metal, and separately as a hydroxyl beside two electrons that metals trap within 4.2 Å of the H, and a level takes the lower of those in each method unless it says otherwise. That second search mostly began by drawing two metals together as the O between them made way. It had no learned potential, hops or settling, so how fast its form arises is unknown, and charge 0 wasn't started from it. A formation energy has the Fermi level at the conduction edge, counts O from ½O₂ and H from ½H₂ at rest, and has Kumagai and Oba's correction for a charge's images. A level (q/q′) is the Fermi level at which those charges tie. Levels are counted from the same method's conduction edge in the perfect cell, with its atoms at rest, so a negative one is in the gap and a positive one in the band. A hop moves an O or H by over 1.5 Å to another site, or changes what an H is bonded to. It keeps any trapped electrons at every minimum and saddle on its way, and in r²SCAN has a barrier back of at least 0.15 eV. Its barrier is r²SCAN's highest saddle over the start, with no zero-point energy or correction for images. Where it has several, those within 0.1 eV of that one were tested too, and some lower ones, as where its prefactor is large. Its rate adds the waiting time over any of them that lengthens the wait by a quarter or more in some method. An untested one may still be the slowest. A rate is along that one way, and counts no time in any minimum but the start. A hop's end may fall further. A single hop may be undone, so these aren't the activation energies of diffusion. Rates are from harmonic transition-state theory with quantum modes and no thermal expansion, times Skodje and Truhlar's tunnelling factor for a parabolic barrier. A prefactor is one saddle's rate divided by exp(−barrier/kT), so it includes the zero-point energy, which the barrier leaves out. Every method's rate has r²SCAN's prefactor, in which any other mode within 15 cm⁻¹ of zero counts as 15. A site that has no such form, as one that traps nothing, has no value. A hop is a site's lowest of its sort in r²SCAN, even where the defect would sooner ionise. A site has no value where none of that sort was converged, and may have none where its search suggests a lower one, so those that have one needn't be typical. Nor has it one in a method in which the hop is shallow, with a filled level at its start or a counted saddle over the conduction edge or within 0.3 eV of it. Two sites of a cell that give the same values, as where they lead to one form, count once. Each quantity is over the sites that have it in all the methods shown, and a method that lacks over a fifth of its sites isn't shown. Sites are grouped by the metals about the vacant site, the hydroxyl's O or the hydride, and for a level about the O that was taken out.", "film's_making": "The film is modelled by 8 cubic, periodic and stoichiometric cells of 180 atoms, with no surface and no hydrogen of their own. A learned potential cooled each from a melt, at 10 K/ps from 1,900 to 700 K, at no pressure. r²SCAN relaxed the cells to zero pressure, though a cube keeps a shear stress of about 1 GPa, and aged them: it put a vacancy (neutral, and +2) or a proton at each O, or a hydride beside each metal atom, relaxed, undid that and relaxed again, and kept any form that was over 0.04 eV lower with no O–O or metal–metal bond. A wider search can still find lower ones. A sputtered or ALD film isn't made so, and its structure may differ.", "known_errors": {"levels": "At 34 sites r²SCAN's search was repeated with twice the effort and another seed. Of their 60 forms, 49 kept their energy within 0.05 eV. Seven came out lower, by up to 0.4 eV (about 30% of r²SCAN's gap), and four higher, by up to 0.75. Forms in five compositions were relaxed again in cells eight times as large, in r²SCAN at the lower cutoff and with no new search. Some bare vacancies then gave their electrons to the band, and fell by 0.4 to 1.5 eV (30% of r²SCAN's gap or more), so the small cell can hold forms that a film wouldn't. They were all three neutral ones whose filled level lay within 0.3 eV of the conduction edge, three of 13 from there to 0.7, and seven of nine at +1 within 0.6, but none of 13 deeper forms. With electrons kept at the defect, 39 levels moved by 0.05 eV (root mean square; 4% of that gap), and 81 formation energies by 0.06, but 20 others, in which more than five atoms move over 0.5 Å, by 0.18 (15%). At the same structures, 16 r²SCAN levels differed in VASP by 0.04 eV, and 40 formation energies by 0.07 (root mean squares; 3 and 5% of the gap). From each method's conduction edge, 29 levels lay on average 0.57 eV higher in r²SCAN than in the RPA with G₀W₀'s edge, and 0.40 higher in HSE06 (19 and 14% of G₀W₀'s gap). DD-PBE0's and HISS's differed from the RPA's by 2 and 5% of it (root mean squares), though their gaps are 17% wider. Those tests were made before the hydroxyl was searched at −1. With about twice the starts its energy stayed within 0.05 eV at 17 of 24 sites, fell at six, by up to 0.3 eV (about 25% of r²SCAN's gap), and rose at one, by 0.4. A site then also starts from the whole cell's other minima, which lowered about one in eight, by a median of 0.3 eV and up to 1.2. Others may be missed by as much. In cells eight times as large, 20 forms with two electrons trapped beside one H were relaxed again too. Five of the nine whose filled level lay over r²SCAN's conduction edge or within 0.3 eV of it gave them to the band, but none of 11 deeper ones. With their electrons kept, their levels moved by 0.05 eV (root mean square; 3% of r²SCAN's gap). With the hydroxyl, 13 r²SCAN levels differed in VASP by 0.02 eV (2% of the gap), and 11 lay on average 0.57 eV over the RPA's, HSE06's 0.36 over, DD-PBE0's 0.04 under and HISS's 0.06 over (19, 12, 1 and 2% of G₀W₀'s gap). The correction for images puts its whole charge at the H, which by a model of two point charges lowers its level by about 0.02 eV.", "hops": "At 34 sites r²SCAN's search was repeated with twice the effort and another seed. Of their 50 lowest barriers, 37 stayed within 0.05 eV. The rest moved by a median of 24%, and three several-fold, mostly as the defect began in another form. At the full cutoff and with opposite finite differences, 12 hops' r²SCAN prefactors moved by 0.08 of a decade (root mean square; 20%), but the harmonic approximation itself wasn't tested. Converged again in cells eight times as large, in r²SCAN at the lower cutoff, 61 barriers moved by 0.10 eV (root mean square; 12% of their mean), and most where the defect rearranges the film widely. Nine more had saddles whose filled level lay over r²SCAN's conduction edge or within 0.3 eV of it, and at least four of those ionised. Even with their electrons kept at the defect, the nine fell by 25% on average (17% in HSE06 at those structures), and two by over 75%. At the same structures, 31 r²SCAN barriers differed in VASP by 0.05 eV (root mean square; 6%). Against the RPA at the same structures, 36 barriers of defects with H were on average 12% lower in r²SCAN, and 7 to 8% in HSE06 and DD-PBE0, while HISS's scattered by 12%. For 24 of bare vacancies, the root mean square difference was 5% in HSE06 and DD-PBE0, 10% in r²SCAN and 14% in HISS. "}, "lab_check": {"levels": "We found no measured thermodynamic level or formation energy of this defect in an amorphous film, so those and their trends with composition are unchecked. r²SCAN and HSE06 make H a shallow donor in crystalline ZnO, In₂O₃ and β-Ga₂O₃, as H or muonium is observed to be, while DD-PBE0 and HISS put its (+1/−1) level 0.3 eV under β-Ga₂O₃'s conduction edge. In dense amorphous InGaZnO₄ each method makes the lowest H⁺ stabler than the lowest H⁻ up to the conduction edge, in all eight cells, and in HSE06 no neutral atom was stable at any of 58 sites, as measured carriers and muons imply. A hydroxyl beside two trapped electrons, which was searched after that check, is stabler than the cell's lowest H⁺ at the edge in one of them in DD-PBE0 and HISS, and in none in r²SCAN or HSE06. With no bar set, H⁻'s filled level there (at the 50 or so sites where it stood out from the valence band) was on average 27% shallower in HSE06 than a measured state that grows with H but may be OH's, and 3 to 6% deeper in HISS and DD-PBE0. Five of hydrogen's harmonic wavenumbers in crystalline ZnO and In₂O₃ were 5.3% from measured ones in r²SCAN (root mean square, with the stretches' anharmonicity taken out), which just misses our bar of 5%. HSE06's gap of amorphous InGaZnO₄ is 21% under measured ones, and DD-PBE0's and HISS's are 8 to 9% over.", "hops": "We found no measurement of single hops in a film, or of H⁻'s, so only H⁺'s long-range diffusion was tested. For H⁺ in crystalline In₂O₃, HSE06's diffusivity at 450 °C was 6 times the measured one, within our bar of 30 times, but its activation energy was 44% (0.21 eV) too high, which misses our bar of 25%. In amorphous InGaZnO₄, HSE06's diffusivity (a geometric mean of eight cells) was off from four measured ones by a factor of 12 (from the logarithms' root mean square), within the bar of 30, being about 12 times too low at 100 °C and 19 times too high at 400. Its activation energy was 54% (0.44 eV) over the slope through those four, which misses the bar of 25%, and the other methods' were 46 to 68% over. The search was widened after the first comparison, in which HSE06 had a factor of 14 and 61%. The four are from one study, by way of a later paper's figure, of films rich in H whose ratio we took to be 1:1:1, and don't lie on one line: deuterium's slope up to 200 °C is 0.89 eV, and H's from 300 °C is 1.29. In crystalline ZnO, where we set no bar as measured slopes disagree, HSE06's diffusivity at 300 °C was about 85 times two measured ones, which traps may lower. Models of films' anneals and transistors' drift that were built on like calculations have missed their tests against measurements."}, "density_g/cm³": 5.26, "sites": "32 in 8 cells, each chosen at random, apart from its cell's others", "mean_gap_eV": {"r²SCAN": 2.41, "HSE06": 3.57, "DD-PBE0": 4.86, "HISS": 4.62, "HSE06, relaxed": 3.6}, "sites_that_trap_no_further_electrons_in_r²SCAN,_which_alone_searched_them": 0, "other_sites_by_their_stable_charge_at_the_conduction_edge,_before_any_hop": {"r²SCAN": {"+1": 30, "−1": 2}, "HSE06": {"+1": 20, "−1": 12}, "DD-PBE0": {"−1": 32}, "HISS": {"−1": 32}, "HSE06, relaxed": {"−1": 16, "+1": 14}}, "sites_whose_lowest_way_out_found_in_r²SCAN_is_to_ionise,_by_charge": {"−1": 2}, "the level (+1/−1) from the conduction edge, in eV": {"sites": 30, "mean": {"r²SCAN": 0.27, "HSE06": 0.04, "DD-PBE0": -0.48, "HISS": -0.33, "HSE06, relaxed": 0.01}, "standard_deviation": {"r²SCAN": 0.18, "HSE06": 0.18, "DD-PBE0": 0.19, "HISS": 0.21, "HSE06, relaxed": 0.18}, "least": {"r²SCAN": -0.07, "HSE06": -0.27, "DD-PBE0": -0.82, "HISS": -0.69, "HSE06, relaxed": -0.3}, "most": {"r²SCAN": 0.56, "HSE06": 0.34, "DD-PBE0": -0.18, "HISS": -0.02, "HSE06, relaxed": 0.29}}, "the level (+1/−1) from the conduction edge once each charge has made the most downhill of its lowest few hops, if any, in eV": {"sites": 30, "mean": {"r²SCAN": 0.27, "HSE06": 0.04, "DD-PBE0": -0.48, "HISS": -0.32, "HSE06, relaxed": 0.01}, "standard_deviation": {"r²SCAN": 0.17, "HSE06": 0.17, "DD-PBE0": 0.18, "HISS": 0.19, "HSE06, relaxed": 0.17}, "least": {"r²SCAN": -0.07, "HSE06": -0.27, "DD-PBE0": -0.82, "HISS": -0.69, "HSE06, relaxed": -0.3}, "most": {"r²SCAN": 0.56, "HSE06": 0.34, "DD-PBE0": -0.18, "HISS": -0.02, "HSE06, relaxed": 0.28}}, "the formation energy at charge +1, in eV": {"sites": 31, "mean": {"r²SCAN": -0.06, "HSE06": 0.17, "DD-PBE0": 0.69, "HISS": 0.53, "HSE06, relaxed": 0.2}, "standard_deviation": {"r²SCAN": 0.18, "HSE06": 0.2, "DD-PBE0": 0.21, "HISS": 0.24, "HSE06, relaxed": 0.19}, "least": {"r²SCAN": -0.43, "HSE06": -0.24, "DD-PBE0": 0.24, "HISS": -0.02, "HSE06, relaxed": -0.17}, "most": {"r²SCAN": 0.37, "HSE06": 0.61, "DD-PBE0": 1.13, "HISS": 0.96, "HSE06, relaxed": 0.64}, "HSE06's_mean_by_the_metals": {"Ga2": "0.16 at 27 sites", "Ga3": "0.28 at 4 sites"}}, "the formation energy at charge −1, in eV": {"sites": 30, "mean": {"r²SCAN": 0.49, "HSE06": 0.26, "DD-PBE0": -0.27, "HISS": -0.11, "HSE06, relaxed": 0.24}, "standard_deviation": {"r²SCAN": 0.33, "HSE06": 0.33, "DD-PBE0": 0.34, "HISS": 0.37, "HSE06, relaxed": 0.33}, "least": {"r²SCAN": -0.31, "HSE06": -0.61, "DD-PBE0": -1.16, "HISS": -1.0, "HSE06, relaxed": -0.63}, "most": {"r²SCAN": 0.98, "HSE06": 0.78, "DD-PBE0": 0.25, "HISS": 0.4, "HSE06, relaxed": 0.75}}, "the highest filled Kohn–Sham level with over 8% on H, where that is near or over the valence edge, at charge −1, from the conduction edge, in eV": {"sites": 27, "mean": {"HSE06": -2.99, "DD-PBE0": -4.23, "HISS": -3.9, "HSE06, relaxed": -3.01}, "standard_deviation": {"HSE06": 0.25, "DD-PBE0": 0.26, "HISS": 0.29, "HSE06, relaxed": 0.25}, "least": {"HSE06": -3.46, "DD-PBE0": -4.72, "HISS": -4.4, "HSE06, relaxed": -3.48}, "most": {"HSE06": -2.46, "DD-PBE0": -3.68, "HISS": -3.32, "HSE06, relaxed": -2.46}, "HSE06's_mean_by_the_metals": {"Ga": "-3.03 at 14 sites", "Ga2": "-2.95 at 13 sites"}, "note": "It leaves out any site whose level is buried in the valence band in one of these methods, and so may be too shallow."}, "the trapped electrons' Kohn–Sham level, where it's the highest filled one, at charge −1, from the conduction edge, in eV": {"sites": 29, "mean": {"r²SCAN": -1.39, "HSE06": -2.15, "DD-PBE0": -3.31, "HISS": -2.86, "HSE06, relaxed": -2.17}, "standard_deviation": {"r²SCAN": 0.35, "HSE06": 0.4, "DD-PBE0": 0.42, "HISS": 0.46, "HSE06, relaxed": 0.38}, "least": {"r²SCAN": -1.95, "HSE06": -2.78, "DD-PBE0": -3.96, "HISS": -3.53, "HSE06, relaxed": -2.8}, "most": {"r²SCAN": -0.43, "HSE06": -1.0, "DD-PBE0": -2.09, "HISS": -1.54, "HSE06, relaxed": -1.09}, "note": "It leaves out any site whose level is buried in the valence band in one of these methods, and so may be too shallow."}, "the level (+1/−1) from the conduction edge with H⁻ alone at −1, in eV": {"sites": 31, "mean": {"r²SCAN": 0.4, "HSE06": 0.18, "DD-PBE0": -0.36, "HISS": -0.21, "HSE06, relaxed": 0.15}, "standard_deviation": {"r²SCAN": 0.23, "HSE06": 0.22, "DD-PBE0": 0.23, "HISS": 0.24, "HSE06, relaxed": 0.22}, "least": {"r²SCAN": -0.07, "HSE06": -0.27, "DD-PBE0": -0.82, "HISS": -0.69, "HSE06, relaxed": -0.3}, "most": {"r²SCAN": 0.85, "HSE06": 0.62, "DD-PBE0": 0.06, "HISS": 0.16, "HSE06, relaxed": 0.57}}, "the formation energy at charge −1 with H⁻ alone, in eV": {"sites": 31, "mean": {"r²SCAN": 0.74, "HSE06": 0.54, "DD-PBE0": -0.02, "HISS": 0.11, "HSE06, relaxed": 0.51}, "standard_deviation": {"r²SCAN": 0.36, "HSE06": 0.37, "DD-PBE0": 0.37, "HISS": 0.41, "HSE06, relaxed": 0.36}, "least": {"r²SCAN": -0.07, "HSE06": -0.25, "DD-PBE0": -0.83, "HISS": -0.82, "HSE06, relaxed": -0.28}, "most": {"r²SCAN": 1.3, "HSE06": 1.02, "DD-PBE0": 0.49, "HISS": 0.69, "HSE06, relaxed": 0.99}, "HSE06's_mean_by_the_metals": {"Ga": "0.47 at 15 sites", "Ga2": "0.60 at 16 sites"}}, "the energy at charge −1 of the hydroxyl beside trapped electrons, over H⁻'s, in eV": {"sites": 30, "mean": {"r²SCAN": -0.18, "HSE06": -0.21, "DD-PBE0": -0.17, "HISS": -0.11, "HSE06, relaxed": -0.21}, "standard_deviation": {"r²SCAN": 0.43, "HSE06": 0.43, "DD-PBE0": 0.44, "HISS": 0.47, "HSE06, relaxed": 0.42}, "least": {"r²SCAN": -1.27, "HSE06": -1.28, "DD-PBE0": -1.21, "HISS": -1.13, "HSE06, relaxed": -1.27}, "most": {"r²SCAN": 0.5, "HSE06": 0.45, "DD-PBE0": 0.49, "HISS": 0.7, "HSE06, relaxed": 0.45}}, "the barrier of the lowest hop found at charge +1 (the proton moves to another O), in eV": {"sites": 28, "mean": {"r²SCAN": 0.66, "HSE06": 0.67, "DD-PBE0": 0.68, "HISS": 0.71, "HSE06, relaxed": 0.67}, "standard_deviation": {"r²SCAN": 0.22, "HSE06": 0.22, "DD-PBE0": 0.22, "HISS": 0.23, "HSE06, relaxed": 0.22}, "least": {"r²SCAN": 0.26, "HSE06": 0.24, "DD-PBE0": 0.22, "HISS": 0.23, "HSE06, relaxed": 0.24}, "most": {"r²SCAN": 1.12, "HSE06": 1.1, "DD-PBE0": 1.09, "HISS": 1.09, "HSE06, relaxed": 1.1}, "HSE06's_mean_by_the_metals": {"Ga2": "0.68 at 25 sites", "Ga3": "0.56 at 3 sites"}}, "log10 of the rate per second of the lowest hop found at charge +1 (the proton moves to another O), at 100 °C": {"sites": 28, "mean": {"r²SCAN": 5.0, "HSE06": 4.8, "DD-PBE0": 4.6, "HISS": 4.2, "HSE06, relaxed": 4.8}, "standard_deviation": {"r²SCAN": 3.3, "HSE06": 3.3, "DD-PBE0": 3.1, "HISS": 3.1, "HSE06, relaxed": 3.3}}, "log10 of the rate per second of the lowest hop found at charge +1 (the proton moves to another O), at 250 °C": {"sites": 28, "mean": {"r²SCAN": 7.3, "HSE06": 7.1, "DD-PBE0": 7.0, "HISS": 6.7, "HSE06, relaxed": 7.1}, "standard_deviation": {"r²SCAN": 2.4, "HSE06": 2.3, "DD-PBE0": 2.3, "HISS": 2.3, "HSE06, relaxed": 2.3}}, "log10 of the rate per second of the lowest hop found at charge +1 (the proton moves to another O), at 400 °C": {"sites": 28, "mean": {"r²SCAN": 8.5, "HSE06": 8.4, "DD-PBE0": 8.3, "HISS": 8.1, "HSE06, relaxed": 8.4}, "standard_deviation": {"r²SCAN": 1.9, "HSE06": 1.8, "DD-PBE0": 1.8, "HISS": 1.8, "HSE06, relaxed": 1.8}}, "the barrier of the lowest hop found at charge −1 (H moves among the metals), in eV": {"sites": 30, "mean": {"r²SCAN": 0.89, "HSE06": 0.9, "DD-PBE0": 0.92, "HISS": 0.96, "HSE06, relaxed": 0.9}, "standard_deviation": {"r²SCAN": 0.46, "HSE06": 0.46, "DD-PBE0": 0.47, "HISS": 0.5, "HSE06, relaxed": 0.46}, "least": {"r²SCAN": 0.3, "HSE06": 0.33, "DD-PBE0": 0.37, "HISS": 0.44, "HSE06, relaxed": 0.34}, "most": {"r²SCAN": 2.09, "HSE06": 2.23, "DD-PBE0": 2.32, "HISS": 2.48, "HSE06, relaxed": 2.23}, "HSE06's_mean_by_the_metals": {"Ga": "0.77 at 15 sites", "Ga2": "1.03 at 15 sites"}, "note": "In r²SCAN the defect would probably ionise first at 2 of them."}, "log10 of the rate per second of the lowest hop found at charge −1 (H moves among the metals), at 100 °C": {"sites": 30, "mean": {"r²SCAN": 1.3, "HSE06": 1.2, "DD-PBE0": 0.9, "HISS": 0.2, "HSE06, relaxed": 1.1}, "standard_deviation": {"r²SCAN": 6.2, "HSE06": 6.2, "DD-PBE0": 6.2, "HISS": 6.5, "HSE06, relaxed": 6.2}}, "log10 of the rate per second of the lowest hop found at charge −1 (H moves among the metals), at 250 °C": {"sites": 30, "mean": {"r²SCAN": 4.7, "HSE06": 4.6, "DD-PBE0": 4.4, "HISS": 3.9, "HSE06, relaxed": 4.6}, "standard_deviation": {"r²SCAN": 4.4, "HSE06": 4.4, "DD-PBE0": 4.4, "HISS": 4.7, "HSE06, relaxed": 4.4}}, "log10 of the rate per second of the lowest hop found at charge −1 (H moves among the metals), at 400 °C": {"sites": 30, "mean": {"r²SCAN": 6.6, "HSE06": 6.5, "DD-PBE0": 6.3, "HISS": 6.0, "HSE06, relaxed": 6.5}, "standard_deviation": {"r²SCAN": 3.4, "HSE06": 3.4, "DD-PBE0": 3.4, "HISS": 3.6, "HSE06, relaxed": 3.4}}, "the barrier of the lowest hop found at charge −1 (from H on metal to a hydroxyl), in eV": {"sites": 23, "mean": {"r²SCAN": 1.33, "HSE06": 1.39, "DD-PBE0": 1.46, "HISS": 1.59, "HSE06, relaxed": 1.39}, "standard_deviation": {"r²SCAN": 0.4, "HSE06": 0.42, "DD-PBE0": 0.43, "HISS": 0.46, "HSE06, relaxed": 0.41}, "least": {"r²SCAN": 0.32, "HSE06": 0.37, "DD-PBE0": 0.44, "HISS": 0.58, "HSE06, relaxed": 0.38}, "most": {"r²SCAN": 2.15, "HSE06": 2.25, "DD-PBE0": 2.36, "HISS": 2.55, "HSE06, relaxed": 2.24}, "HSE06's_mean_by_the_metals": {"Ga": "1.24 at 9 sites", "Ga2": "1.48 at 14 sites"}}, "log10 of the rate per second of the lowest hop found at charge −1 (from H on metal to a hydroxyl), at 100 °C": {"sites": 23, "mean": {"r²SCAN": -3.2, "HSE06": -3.9, "DD-PBE0": -4.9, "HISS": -6.6, "HSE06, relaxed": -3.9}, "standard_deviation": {"r²SCAN": 5.1, "HSE06": 5.3, "DD-PBE0": 5.5, "HISS": 5.8, "HSE06, relaxed": 5.2}}, "log10 of the rate per second of the lowest hop found at charge −1 (from H on metal to a hydroxyl), at 250 °C": {"sites": 23, "mean": {"r²SCAN": 1.5, "HSE06": 1.0, "DD-PBE0": 0.3, "HISS": -0.9, "HSE06, relaxed": 1.0}, "standard_deviation": {"r²SCAN": 3.6, "HSE06": 3.7, "DD-PBE0": 3.8, "HISS": 4.1, "HSE06, relaxed": 3.6}}, "log10 of the rate per second of the lowest hop found at charge −1 (from H on metal to a hydroxyl), at 400 °C": {"sites": 23, "mean": {"r²SCAN": 4.2, "HSE06": 3.8, "DD-PBE0": 3.3, "HISS": 2.3, "HSE06, relaxed": 3.8}, "standard_deviation": {"r²SCAN": 2.7, "HSE06": 2.8, "DD-PBE0": 2.9, "HISS": 3.1, "HSE06, relaxed": 2.8}}}